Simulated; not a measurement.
{"formula": "MnIn2TiO6", "space_group": "R3", "property": "band gap", "method": {"name": "HSE06, without phonons or spin–orbit coupling", "program": "dft", "known_error": "In our tests on 44 magnetic insulators of 3d metals, HSE06 missed the measured gap, mostly an edge of absorption, by 0.7 eV on average, and was usually too wide."}, "notes": ["The least direct gap is taken within one spin.", "HSE06's band edges were sought on its k-mesh, at points where the ground state's bands lie at or near their edges, and where its own levels pointed to a narrower gap. So a place that symmetry doesn't fix is usually taken from those bands, and is only rough.", "Excitations within a partly filled d shell can absorb light far below this gap.", "HSE06 with spin–orbit coupling isn't set up here for magnets.", "Spin–orbit coupling, which is left out, may change this gap.", "Coordinates of k are in the reciprocal axes of the conventional cell.", "The remaining notes are on the crystal's structure and ground state.", "r²SCAN+U can choose the wrong magnetic order, or give one to a crystal that really has none."], "caution": "The crystal's structure or ground state is in some doubt; see the notes after the results.", "values": {"band_gap_eV": 2.53, "gap_type": "indirect", "valence_top_at": "near k = (0, 0, 1.02)", "conduction_bottom_at": "Γ", "least_direct_gap_eV": 2.89, "least_direct_gap_at": "near k = (0, 0, 0.22)", "band_gap_with_spin_orbit_eV": null, "sizes_of_the_largest_moments_within_atomic_spheres_μB": {"Mn": 4.15}}, "structure": {"cell": {"a": 5.357, "c": 14.28}, "sites": [["Mn", "3a", 0, 0, 0], ["In", "3a", 0, 0, 0.2196], ["In", "3a", 0, 0, 0.7201], ["Ti", "3a", 0, 0, 0.5086], ["O", "9b", 0.0075, 0.7182, 0.6071], ["O", "9b", 0.0333, 0.3328, 0.1141]], "relaxed_in": "r²SCAN+U (U = 1.7 eV on Mn and 1.4 eV on Ti)", "starting_structure": "a calculated one from the Alexandria database"}, "ground_state": {"method": "r²SCAN+U", "program": "dft", "energy_above_hull_meV_per_atom": 54, "band_gap_eV": 1.64, "magnetic_order": "ferromagnetic", "kind_of_order_is_decided_in_this_method": false}, "notes_on_the_results": {"notes": ["Both edges belong to the majority spin.", "The remaining notes are on the crystal's structure and ground state.", "The magnetic order is undecided, since the lowest states are too close to rank with confidence.", "The gap depends on the order: in r²SCAN+U and on the same k-points, another state, with opposed spins and no net moment, has a gap that is 0.29 eV wider."]}, "run_times": {"this_property": ["HSE06 single point with band energies (10 atoms, 4×4×4 k-mesh, bands at 2 k-points, spin-polarised): 41 s on 16 vCPUs (AMD EPYC)."]}}